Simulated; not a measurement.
{"formula": "KCu3F8", "space_group": "C2/m", "property": "magnetic ground state among collinear orders", "method": {"name": "r²SCAN", "program": "dft", "known_error": "On insulators without a U in our tests, it told rightly whether a magnet has a net moment or is an antiferromagnet in 124 of 135, missed measured ordered moments by 0.4 μB on average, and gave an order to 9 of 22 that really have none. Its competing phases and elements may have used any of our builds. Put on one zero, their energies agreed within 0.13 meV per atom in nine of ten, but about one magnetic run in fifty ended in another state."}, "notes": ["The moments are spins alone, and a site's is that within a sphere whose radius is about 0.4 of its atom's shortest bond.", "A label such as Cu1 counts that element's sites, in the structure's order."], "caution": "Some of these results are doubtful; see the notes after them.", "values": {"magnetic_order": "antiferromagnetic", "kind_of_order_is_decided_in_this_method": true, "net_moment_μB_per_formula_unit": 0.0, "site_moments_μB": {"Cu1": [1.14, -1.14], "Cu2": [0.72, -0.72], "F1": [0.11, -0.11], "F2": [0.12, -0.12], "F3": [0.05, -0.05]}, "list_of_orders": [{"order": "the ground state's order (spins opposed in none of the Cu2–Cu2 pairs at 3.41 Å, all of the Cu1–Cu2 pairs at 3.59 Å, none at 3.87 Å and all of the Cu1–Cu1 pairs at 4.92 Å)", "energy_meV_per_magnetic_atom": -65}, {"order": "spins opposed in none of the Cu2–Cu2 pairs at 3.41 Å, all of the Cu1–Cu2 pairs at 3.59 Å, all at 3.87 Å and none of the Cu1–Cu1 pairs at 4.92 Å", "energy_meV_per_magnetic_atom": -58}, {"order": "spins opposed in none of the Cu2–Cu2 pairs at 3.41 Å, half of the Cu1–Cu2 pairs at 3.59 Å, half at 3.87 Å and none of the Cu1–Cu1 pairs at 4.92 Å", "energy_meV_per_magnetic_atom": -31}, {"order": "parallel spins", "energy_meV_per_magnetic_atom": 0}]}, "structure": {"cell": {"a": 8.902, "b": 6.819, "c": 4.965, "beta": 95.61}, "sites": [["K", "2a", 0, 0, 0], ["Cu", "2b", 0, 0.5, 0], ["Cu", "4f", 0.25, 0.25, 0.5], ["F", "4i", 0.1632, 0, 0.5783], ["F", "4i", 0.3245, 0, 0.1791], ["F", "8j", 0.0837, 0.3062, 0.2507]], "relaxed_in": "r²SCAN", "starting_structure": "a calculated one from the Alexandria database"}, "ground_state": {"method": "r²SCAN", "program": "dft", "energy_above_hull_meV_per_atom": 27}, "notes_on_the_results": {"notes": ["By their coarse meshes of k-points, the list's energies can be several meV off.", "Spins are parallel out to 3.41 Å, and opposed in all of the Cu1–Cu2 pairs at 3.60 Å and in none at 3.89 Å. The pairs that F bridges at over 140° are Cu–F–Cu at 3.60 Å (143°), all opposed.", "This is the lowest state found from 11 collinear starts. The list's distances and energies, per Cu, are from rougher runs with fewer k-points, on the structure relaxed from parallel spins. With the two compared states relaxed and with the full k-points, this state lies 71 meV per Cu below parallel spins. The list leaves out further states, from −31 up.", "Without a U, the gap in r²SCAN of a compound with moments on an open d shell can be several times too narrow."]}}